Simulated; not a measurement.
{"formula": "Cs3Tl3SrBr8", "space_group": "R-3m", "property": "electric field gradients and quadrupole couplings", "method": {"name": "r²SCAN+rVV10", "program": "dft", "known_error": "In our tests on 74 crystals, 83 quadrupole couplings of various elements lay typically 10% from the measured ones, and within 25% four times in five, though small ones can be far off."}, "notes": ["The gradients are for atoms at rest. Vzz is the tensor's principal value of largest size. A coupling is the size of eQVzz/h, for the isotope's tabulated quadrupole moment Q (Stone, IAEA, INDC(NDS)-0833, 2021). A site's number counts its element's sites in the structure's order.", "Spin–orbit coupling is left out, which can move the gradients at and beside Tl. In our tests it moved some heavy elements' by next to nothing, and Bi's in Bi₂Se₃ by over half.", "We haven't compared a gradient at Tl with measurement, so the known error doesn't cover it.", "The remaining notes are on the crystal's structure and ground state.", "Without spin–orbit coupling, the gap in r²SCAN+rVV10 of a halide of Tl or Pb is typically about 10% too narrow.", "With spin–orbit coupling a gap in r²SCAN+rVV10 is usually too narrow, so it needn't be nearer the real one than the gap without."], "values": {"sites": {"Cs": {"Vzz_1e21_V_per_m2": -6.37, "asymmetry": 0.09, "isotope": "133Cs", "quadrupole_coupling_size_MHz": 0.529, "highest_NQR_line_MHz": 0.113}, "Tl": {"Vzz_1e21_V_per_m2": 3.86, "asymmetry": 0.36}, "Sr": {"Vzz_1e21_V_per_m2": 0.59, "asymmetry": 0.0, "isotope": "87Sr", "quadrupole_coupling_size_MHz": 4.35, "highest_NQR_line_MHz": 0.725}, "Br1": {"Vzz_1e21_V_per_m2": 1.14, "asymmetry": 0.0, "Vzz_axis": "along c", "isotope": "79Br", "quadrupole_coupling_size_MHz": 8.52, "highest_NQR_line_MHz": 4.26}, "Br2": {"Vzz_1e21_V_per_m2": 1.24, "asymmetry": 0.25, "Vzz_axis": "at 61° to its shortest bond (to Sr)", "isotope": "79Br", "quadrupole_coupling_size_MHz": 9.24, "highest_NQR_line_MHz": 4.67}}}, "structure": {"cell": {"a": 9.469, "c": 25.001}, "sites": [["Cs", "9d", 0.5, 0, 0.5], ["Tl", "9e", 0.5, 0, 0], ["Sr", "3a", 0, 0, 0], ["Br", "6c", 0, 0, 0.2578], ["Br", "18h", 0.153, 0.847, 0.0695]], "relaxed_in": "r²SCAN+rVV10", "starting_structure": "a calculated one from the Alexandria database"}, "ground_state": {"method": "r²SCAN+rVV10", "program": "dft", "energy_above_hull_meV_per_atom": 56, "magnetic_order": "none"}, "notes_on_the_results": {"notes": ["By Löwdin's projections, Br1's p orbital along the axis of Vzz holds 1.79 electrons, and the two across it 1.80 each on average; Br2's p orbital along the axis of Vzz holds 1.80 electrons, and the two across it 1.82 each on average. These counts move charge from anions to cations, so they compare only between sites with like neighbours, and to about 0.03 electron. In our tests an imbalance of under 0.2 electron followed the gradient poorly."]}, "run_times": {"this_property": ["r²SCAN+rVV10 single point with electric field gradients (15 atoms, 4×4×4 k-mesh): 46 s on 4 vCPUs (Intel Xeon).", "r²SCAN+rVV10 single point (15 atoms, 4×4×4 k-mesh): 42 s on 4 vCPUs (Intel Xeon).", "Together these used 5.9 vCPU-minutes."]}}